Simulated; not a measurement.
{"formula": "In2Se2S", "space_group": "I4_1md", "property": "point defect", "of": {"defect": "F on S's site"}, "method": {"name": "DD-RSH-CAM supercell at one k-point, with the atoms held where r²SCAN+rVV10 left them after a search in PBEsol, and corrected for its size", "program": "VASP 6.6.1, with our DFT code for the band gap and the permittivities, and pydefect 0.10.1 for the correction", "known_error": "Seventeen donors' levels were 0.19 eV from measured ones on average, but the six deeper than 0.1 eV were 0.4 off and the worst 1.7."}, "notes": ["Charges from +1 to −1 were calculated, in a supercell of 50 atoms whose images lie 12.0 Å apart. There, at one mean-value k-point, away from Γ, VASP relaxed ten defect structures with PBEsol, and then, with r²SCAN+rVV10, the best at each charge that the defect held. A relaxation stops, often at its first step in the second functional, once it is predicted to gain under 4 meV more in the first or 8 meV in the second, and that gain is counted. One that runs out of steps may have up to 50 meV left. The size correction (after Kumagai and Oba) uses a static permittivity of 7.1 to 8.3 by axis.", "VASP then ran DD-RSH-CAM on four of the defect's structures and on the perfect cell, with the atoms held. Those are the states that were stable in r²SCAN or might become so, and the hybrid hasn't tested any other charge. The valence-band top is the perfect cell's highest level, moved by r²SCAN's step from its k-point to the true top, and the gap of 3.1 eV is DD-RSH-CAM's by our DFT code. DD-RSH-CAM's share of exact exchange falls from 100% at short range to 20% at long range, which is the inverse of the crystal's electronic permittivity, and is half way between at 0.4 Å.", "Only the nearest neighbours are listed, so longer bonds may be left out.", "The remaining notes are on the crystal's structure and ground state.", "The gap in r²SCAN+rVV10 is typically 20 to 30% too narrow, by our tests."], "caution": "Some of these results are doubtful; see the notes after them.", "values": {"host_band_gap_eV": 3.09, "stable_charges": [1, 0, -1], "transition_levels": [{"charges": "+1/0", "above_valence_band_eV": 2.26, "below_conduction_band_eV": 0.84}, {"charges": "0/-1", "above_valence_band_eV": 2.43, "below_conduction_band_eV": 0.67}]}, "structure": {"cell": {"a": 7.421, "c": 11.952}, "sites": [["In", "8b", 0, 0.2388, 0], ["Se", "8b", 0, 0.24, 0.2171], ["S", "4a", 0, 0, 0.6297]], "relaxed_in": "r²SCAN+rVV10", "starting_structure": "a calculated one from the Alexandria database"}, "ground_state": {"method": "r²SCAN+rVV10", "program": "our DFT code", "energy_above_hull_meV_per_atom": 86, "magnetic_order": "none"}, "notes_on_the_results": {"notes": ["As the Fermi level rises through the gap, the defect's charge goes from +1 to 0, then −1. (+1/0) lies 2.26 eV above the valence-band top and 0.84 eV below the conduction-band bottom. (0/−1) lies 2.43 eV above the valence-band top and 0.67 eV below the conduction-band bottom.", "Counting from the valence-band top, the study from r²SCAN+rVV10's energies, in HSE06's gap of 2.4 eV, has (+1/0) at 1.39 eV; (0/−1) unsettled at 1.91 eV. That puts (+1/0) 0.97 eV below HSE06's conduction-band bottom. That study's energy at a charge of 0 isn't plain r²SCAN's, whose self-interaction tends to spread a carrier. The trapped electron's energy is taken from its orbital, as calculated in the same structure without that carrier. Not all of that study's levels are settled.", "At a charge of +1, it has 2 In at 2.15 Å, where S had 2 In at 2.41 Å, and lies 1.0 Å off the site. At a charge of 0, with one unpaired electron and 49% of the atoms' spin on one In, it has 2 In at 2.05 to 2.33 Å, where S had 2 In at 2.41 Å, and lies 0.9 Å off the site. At a charge of −1, it has 2 In at 2.19 to 2.46 Å, where S had 2 In at 2.41 Å, and lies 0.6 Å off the site.", "With self-interaction taken out, the study in r²SCAN traps an electron 0.97 eV from the conduction-band bottom, at a charge of 0. Methods can differ by half an eV or more on such a carrier, even on one structure.", "The charge 0 is stable by only 0.09 eV, which is within this method's error, so it may not be stable at all."]}, "run_times": {"this_property": ["Our DFT code, r²SCAN DFPT permittivity and Born charges with their ground state (10 atoms, 75 k-points, further k-points of its own for the field's response): 24 s on 16 vCPUs (AMD EPYC).", "Our DFT code, RPA@r²SCAN dielectric matrix at one q-point with its ground state (10 atoms, 4 k-points, 1,373 empty bands, 150 eV screening cutoff): 58 s on 16 vCPUs (Intel Xeon).", "Our DFT code, DD-RSH-CAM single point (10 atoms, 3×3×3 k-mesh): 45 s on 16 vCPUs (Intel Xeon).", "Our DFT code, DD-RSH-CAM's screened stand-in single point with band energies (10 atoms, 3×3×3 k-mesh, bands at 2 k-points): 63 s on 16 vCPUs (AMD EPYC).", "Our DFT code, r²SCAN single point, 2 runs (10 atoms): 5 s (3×3×3 k-mesh) and 13 s (5×5×5 k-mesh) on 4 vCPUs (Intel Xeon).", "Our DFT code, r²SCAN single point with band energies, 4 runs (10 atoms): from 9 s (3×3×3 k-mesh, bands at 8 k-points) to 32 s (3×3×3 k-mesh, bands at 42 k-points) on 4 vCPUs (Intel Xeon), summing to 72 s.", "Our DFT code, HSE06 single point with band energies (10 atoms, 3×3×3 k-mesh, bands at 2 k-points): 61 s on 16 vCPUs (AMD EPYC).", "Our DFT code, r²SCAN DFPT Γ-point phonons, permittivity and Born charges with their ground state (10 atoms, 75 k-points, further k-points of its own for the field's response): 85 s on 4 vCPUs (AMD EPYC 9R45).", "pydefect, finite-size charge corrections, 15 runs: 2 to 3 s each on 4 vCPUs, summing to 36 s.", "Its runs, timed or not, include those on the perfect crystal, and the semilocal search for the defect's structures."]}}